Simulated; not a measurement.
{"material": "amorphous Zr₀.₉Sr₀.₁O₁.₉ on 4H-SiC", "family": "amorphous insulators on GaN and silicon carbide", "design": {"channel": "4H-SiC", "host": "Zr", "guest": "Sr", "share": 0.1, "nitrogen": 0}, "what": "one periodic stack of partly crystallised Zr₀.₉Sr₀.₁O₁.₉ and 4H-SiC(0001), with two interfaces", "formula": "Sr3Zr29C120H24O73Si120", "method": "Quenched from the melt with the learned potential PET-MAD, and partly relaxed in r²SCAN with the channel's inner planes held. The barriers use this stack's line-up, HSE06 edges for the channel, and dielectric-dependent PBE0 edges for the vibrating glass. The channel is two mirrored halves, whose backs are capped with hydrogen and face each other across a gap.", "check_against_measurements": {"summary": "Barriers for holes were compared with 18 photoemission values from three groups, mostly of simple oxides on GaN. A change of insulator within one group's values was 0.63 eV off, against 1.03 eV for predicting no change, but among the metal oxides alone it was hardly better than predicting no change. Barriers for electrons failed the same check (1.6 eV off, no better than no change), and oxynitrides, the interface's own dipole and the other properties are unchecked.", "properties": {"barrier for holes": {"bar": "missed, with an error in a change of 0.63 eV, where 0.5 was allowed and predicting no change gives 1.03", "least_change_taken_as_resolved": "0.65 eV"}}, "failed": {"barrier for electrons": "an error in a change of 1.63 eV, against a bar of 0.50 and 1.60 for predicting no change"}}, "known_limit": "Against 12 measured cases on GaN and SiC, ten of this method's conduction edges were within about 0.8 eV, as often high as low. MgO's was about 3 eV too low, and that of an oxide of Al and Ti 1.5 eV too high. So a change in the barrier for electrons between insulators was no better than predicting none.", "caveats": ["By our own rule, a cell is partly crystallised if its cations' strongest Bragg peak is over half a perfect crystal's. Glassy ones have 0.15 to 0.4 of it, and some lie between.", "The hybrid's gaps of these glasses can miss those of real films by about 2 eV either way. Silica's is 9.9 eV against a measured 8.9 (Afanas'ev and Stesmans, 2000), and MgO's barriers on GaN are 2.3 eV for holes and 0.1 for electrons, against a measured 1.2 and 2.8 (Supardan and colleagues, 2019)."], "quench_ps": 13.8, "partly_crystallised": true, "strongest_bragg_peak_of_the_cations": 0.525, "barriers_ev": {"electrons": 0.422, "holes": 2.013}, "r2scan_gap_at_one_k_point_ev": 2.708, "largest_force_left_ev_angstrom": 0.075, "structure_from_learned_potential": {"lattice_angstrom": [[9.228, 5.328, 0.0], [-9.228, 5.328, 0.0], [0.0, 0.0, 44.08]], "sites_fractional": [["Si", 0.0021, 0.5021, 0.6217], ["Si", 0.1703, 0.8346, 0.6226], ["Si", 0.0076, 0.0044, 0.6214], ["Si", 0.1685, 0.3367, 0.6216], ["Si", 0.3368, 0.6671, 0.6228], ["Si", 0.3372, 0.1687, 0.6204], ["Si", 0.5022, 0.5011, 0.6224], ["Si", 0.6705, 0.8357, 0.621], ["Si", 0.5001, 0.9997, 0.6206], ["Si", 0.6682, 0.336, 0.6223], ["Si", 0.835, 0.6669, 0.6209], ["Si", 0.8351, 0.1692, 0.6228], ["C", 0.1703, 0.6683, 0.6081], ["C", 0.3341, 0.0, 0.607], ["C", 0.1698, 0.1704, 0.6073], ["C", 0.3358, 0.5014, 0.6078], ["C", 0.5024, 0.8331, 0.6074], ["C", 0.5031, 0.3361, 0.6074], ["C", 0.6684, 0.6678, 0.6076], ["C", 0.8383, 0.0036, 0.6081], ["C", 0.6687, 0.1685, 0.6081], ["C", 0.8353, 0.5012, 0.6074], ["C", 0.0032, 0.835, 0.608], ["C", 0.0006, 0.3341, 0.6077], ["Si", 0.1674, 0.667, 0.565], ["Si", 0.3332, 0.9996, 0.5644], ["Si", 0.1669, 0.1674, 0.5645], ["Si", 0.3337, 0.5003, 0.5648], ["Si", 0.5, 0.8327, 0.5646], ["Si", 0.5007, 0.334, 0.5646], ["Si", 0.6666, 0.6666, 0.5646], ["Si", 0.8343, 0.0009, 0.5648], ["Si", 0.6672, 0.1673, 0.5649], ["Si", 0.8336, 0.5001, 0.5646], ["Si", 0.0007, 0.8336, 0.5648], ["Si", 0.9998, 0.3332, 0.5648], ["C", 0.1667, 0.5, 0.5504], ["C", 0.3333, 0.8333, 0.5504], ["C", 0.1667, 1.0, 0.5504], ["C", 0.3333, 0.3333, 0.5504], ["C", 0.5, 0.6667, 0.5504], ["C", 0.5, 0.1667, 0.5504], ["C", 0.6667, 0.5, 0.5504], ["C", 0.8333, 0.8333, 0.5504], ["C", 0.6667, 1.0, 0.5504], ["C", 0.8333, 0.3333, 0.5504], ["C", 0.0, 0.6667, 0.5504], ["C", 0.0, 0.1667, 0.5504], ["Si", 0.1667, 0.5, 0.5075], ["Si", 0.3333, 0.8333, 0.5075], ["Si", 0.1667, 1.0, 0.5075], ["Si", 0.3333, 0.3333, 0.5075], ["Si", 0.5, 0.6667, 0.5075], ["Si", 0.5, 0.1667, 0.5075], ["Si", 0.6667, 0.5, 0.5075], ["Si", 0.8333, 0.8333, 0.5075], ["Si", 0.6667, 1.0, 0.5075], ["Si", 0.8333, 0.3333, 0.5075], ["Si", 0.0, 0.6667, 0.5075], ["Si", 0.0, 0.1667, 0.5075], ["C", 0.1667, 0.6667, 0.4931], ["C", 0.3333, 0.0, 0.4931], ["C", 0.1667, 0.1667, 0.4931], ["C", 0.3333, 0.5, 0.4931], ["C", 0.5, 0.8333, 0.4931], ["C", 0.5, 0.3333, 0.4931], ["C", 0.6667, 0.6667, 0.4931], ["C", 0.8333, 0.0, 0.4931], ["C", 0.6667, 0.1667, 0.4931], ["C", 0.8333, 0.5, 0.4931], ["C", 0.0, 0.8333, 0.4931], ["C", 0.0, 0.3333, 0.4931], ["Si", 0.1667, 0.6667, 0.4503], ["Si", 0.3333, 0.0, 0.4503], ["Si", 0.1667, 0.1667, 0.4503], ["Si", 0.3333, 0.5, 0.4503], ["Si", 0.5, 0.8333, 0.4503], ["Si", 0.5, 0.3333, 0.4503], ["Si", 0.6667, 0.6667, 0.4503], ["Si", 0.8333, 0.0, 0.4503], ["Si", 0.6667, 0.1667, 0.4503], ["Si", 0.8333, 0.5, 0.4503], ["Si", 0.0, 0.8333, 0.4503], ["Si", 0.0, 0.3333, 0.4503], ["C", 1.0, 0.5, 0.4362], ["C", 0.1667, 0.8333, 0.4362], ["C", 0.0, 0.0, 0.4362], ["C", 0.1667, 0.3333, 0.4362], ["C", 0.3333, 0.6667, 0.4362], ["C", 0.3333, 0.1667, 0.4362], ["C", 0.5, 0.5, 0.4362], ["C", 0.6667, 0.8333, 0.4362], ["C", 0.5, 1.0, 0.4362], ["C", 0.6667, 0.3333, 0.4362], ["C", 0.8333, 0.6667, 0.4362], ["C", 0.8333, 0.1667, 0.4362], ["Si", 1.0, 0.5, 0.3932], ["Si", 0.1667, 0.8333, 0.3932], ["Si", 0.0, 0.0, 0.3932], ["Si", 0.1667, 0.3333, 0.3932], ["Si", 0.3333, 0.6667, 0.3932], ["Si", 0.3333, 0.1667, 0.3932], ["Si", 0.5, 0.5, 0.3932], ["Si", 0.6667, 0.8333, 0.3932], ["Si", 0.5, 1.0, 0.3932], ["Si", 0.6667, 0.3333, 0.3932], ["Si", 0.8333, 0.6667, 0.3932], ["Si", 0.8333, 0.1667, 0.3932], ["C", 0.1667, 0.6667, 0.3789], ["C", 0.3333, 0.0, 0.3789], ["C", 0.1667, 0.1667, 0.3789], ["C", 0.3333, 0.5, 0.3789], ["C", 0.5, 0.8333, 0.3789], ["C", 0.5, 0.3333, 0.3789], ["C", 0.6667, 0.6667, 0.3789], ["C", 0.8333, 0.0, 0.3789], ["C", 0.6667, 0.1667, 0.3789], ["C", 0.8333, 0.5, 0.3789], ["C", 0.0, 0.8333, 0.3789], ["C", 0.0, 0.3333, 0.3789], ["H", 0.1667, 0.6667, 0.3546], ["H", 0.3333, 0.0, 0.3546], ["H", 0.1667, 0.1667, 0.3546], ["H", 0.3333, 0.5, 0.3546], ["H", 0.5, 0.8333, 0.3546], ["H", 0.5, 0.3333, 0.3546], ["H", 0.6667, 0.6667, 0.3546], ["H", 0.8333, 0.0, 0.3546], ["H", 0.6667, 0.1667, 0.3546], ["H", 0.8333, 0.5, 0.3546], ["H", 0.0, 0.8333, 0.3546], ["H", 0.0, 0.3333, 0.3546], ["Si", 0.9981, 0.5025, 0.9996], ["Si", 0.165, 0.8383, 0.9987], ["Si", 0.996, 0.9989, 0.9992], ["Si", 0.1662, 0.3399, 0.9997], ["Si", 0.3321, 0.6715, 0.0013], ["Si", 0.3318, 0.1676, 0.001], ["Si", 0.4976, 0.5016, 0.0017], ["Si", 0.6637, 0.8331, 0.9984], ["Si", 0.5003, 0.0019, 0.9993], ["Si", 0.6638, 0.3318, 0.9991], ["Si", 0.8296, 0.6692, 0.998], ["Si", 0.8318, 0.1709, 0.9992], ["C", 0.164, 0.6706, 0.0137], ["C", 0.3332, 0.0017, 0.0139], ["C", 0.1638, 0.1685, 0.0129], ["C", 0.3317, 0.5026, 0.015], ["C", 0.5006, 0.8366, 0.0141], ["C", 0.4988, 0.3341, 0.0142], ["C", 0.6646, 0.6681, 0.0141], ["C", 0.8312, 0.002, 0.0128], ["C", 0.6659, 0.1684, 0.0141], ["C", 0.8297, 0.5012, 0.0127], ["C", 0.9973, 0.8342, 0.0137], ["C", 0.9987, 0.3353, 0.0141], ["Si", 0.1659, 0.6676, 0.0568], ["Si", 0.3333, 1.0, 0.0569], ["Si", 0.1657, 0.1667, 0.0567], ["Si", 0.3329, 0.5003, 0.0575], ["Si", 0.5006, 0.8342, 0.0569], ["Si", 0.5002, 0.3333, 0.0573], ["Si", 0.6667, 0.6673, 0.0569], ["Si", 0.8329, 0.0003, 0.0564], ["Si", 0.6668, 0.167, 0.0569], ["Si", 0.8326, 0.5003, 0.0564], ["Si", 0.9993, 0.8332, 0.0566], ["Si", 0.9997, 0.3335, 0.0569], ["C", 0.1667, 0.5, 0.0713], ["C", 0.3333, 0.8333, 0.0713], ["C", 0.1667, 1.0, 0.0713], ["C", 0.3333, 0.3333, 0.0713], ["C", 0.5, 0.6667, 0.0713], ["C", 0.5, 0.1667, 0.0713], ["C", 0.6667, 0.5, 0.0713], ["C", 0.8333, 0.8333, 0.0713], ["C", 0.6667, 1.0, 0.0713], ["C", 0.8333, 0.3333, 0.0713], ["C", 0.0, 0.6667, 0.0713], ["C", 0.0, 0.1667, 0.0713], ["Si", 0.1667, 0.5, 0.1142], ["Si", 0.3333, 0.8333, 0.1142], ["Si", 0.1667, 1.0, 0.1142], ["Si", 0.3333, 0.3333, 0.1142], ["Si", 0.5, 0.6667, 0.1142], ["Si", 0.5, 0.1667, 0.1142], ["Si", 0.6667, 0.5, 0.1142], ["Si", 0.8333, 0.8333, 0.1142], ["Si", 0.6667, 1.0, 0.1142], ["Si", 0.8333, 0.3333, 0.1142], ["Si", 0.0, 0.6667, 0.1142], ["Si", 0.0, 0.1667, 0.1142], ["C", 0.1667, 0.6667, 0.1285], ["C", 0.3333, 0.0, 0.1285], ["C", 0.1667, 0.1667, 0.1285], ["C", 0.3333, 0.5, 0.1285], ["C", 0.5, 0.8333, 0.1285], ["C", 0.5, 0.3333, 0.1285], ["C", 0.6667, 0.6667, 0.1285], ["C", 0.8333, 0.0, 0.1285], ["C", 0.6667, 0.1667, 0.1285], ["C", 0.8333, 0.5, 0.1285], ["C", 0.0, 0.8333, 0.1285], ["C", 0.0, 0.3333, 0.1285], ["Si", 0.1667, 0.6667, 0.1714], ["Si", 0.3333, 0.0, 0.1714], ["Si", 0.1667, 0.1667, 0.1714], ["Si", 0.3333, 0.5, 0.1714], ["Si", 0.5, 0.8333, 0.1714], ["Si", 0.5, 0.3333, 0.1714], ["Si", 0.6667, 0.6667, 0.1714], ["Si", 0.8333, 0.0, 0.1714], ["Si", 0.6667, 0.1667, 0.1714], ["Si", 0.8333, 0.5, 0.1714], ["Si", 0.0, 0.8333, 0.1714], ["Si", 0.0, 0.3333, 0.1714], ["C", 1.0, 0.5, 0.1855], ["C", 0.1667, 0.8333, 0.1855], ["C", 0.0, 0.0, 0.1855], ["C", 0.1667, 0.3333, 0.1855], ["C", 0.3333, 0.6667, 0.1855], ["C", 0.3333, 0.1667, 0.1855], ["C", 0.5, 0.5, 0.1855], ["C", 0.6667, 0.8333, 0.1855], ["C", 0.5, 1.0, 0.1855], ["C", 0.6667, 0.3333, 0.1855], ["C", 0.8333, 0.6667, 0.1855], ["C", 0.8333, 0.1667, 0.1855], ["Si", 1.0, 0.5, 0.2285], ["Si", 0.1667, 0.8333, 0.2285], ["Si", 0.0, 0.0, 0.2285], ["Si", 0.1667, 0.3333, 0.2285], ["Si", 0.3333, 0.6667, 0.2285], ["Si", 0.3333, 0.1667, 0.2285], ["Si", 0.5, 0.5, 0.2285], ["Si", 0.6667, 0.8333, 0.2285], ["Si", 0.5, 1.0, 0.2285], ["Si", 0.6667, 0.3333, 0.2285], ["Si", 0.8333, 0.6667, 0.2285], ["Si", 0.8333, 0.1667, 0.2285], ["C", 0.1667, 0.6667, 0.2428], ["C", 0.3333, 0.0, 0.2428], ["C", 0.1667, 0.1667, 0.2428], ["C", 0.3333, 0.5, 0.2428], ["C", 0.5, 0.8333, 0.2428], ["C", 0.5, 0.3333, 0.2428], ["C", 0.6667, 0.6667, 0.2428], ["C", 0.8333, 0.0, 0.2428], ["C", 0.6667, 0.1667, 0.2428], ["C", 0.8333, 0.5, 0.2428], ["C", 0.0, 0.8333, 0.2428], ["C", 0.0, 0.3333, 0.2428], ["H", 0.1667, 0.6667, 0.2671], ["H", 0.3333, 0.0, 0.2671], ["H", 0.1667, 0.1667, 0.2671], ["H", 0.3333, 0.5, 0.2671], ["H", 0.5, 0.8333, 0.2671], ["H", 0.5, 0.3333, 0.2671], ["H", 0.6667, 0.6667, 0.2671], ["H", 0.8333, 0.0, 0.2671], ["H", 0.6667, 0.1667, 0.2671], ["H", 0.8333, 0.5, 0.2671], ["H", 0.0, 0.8333, 0.2671], ["H", 0.0, 0.3333, 0.2671], ["O", 0.1184, 0.1862, 0.8574], ["Zr", 0.8811, 0.0162, 0.7518], ["Zr", 0.821, 0.8311, 0.9316], ["O", 0.5101, 0.0096, 0.895], ["Zr", 0.3645, 0.4916, 0.6933], ["Sr", 0.2312, 0.565, 0.768], ["O", 0.993, 0.99, 0.961], ["Zr", 0.721, 0.1763, 0.8191], ["O", 0.1693, 0.8636, 0.962], ["O", 0.8395, 0.2024, 0.9041], ["O", 0.6576, 0.4247, 0.7343], ["Zr", 0.7603, 0.487, 0.6938], ["O", 0.0051, 0.4996, 0.9012], ["O", 0.9987, 0.9951, 0.903], ["O", 0.4241, 0.2904, 0.8525], ["O", 0.0209, 0.0041, 0.6595], ["O", 0.24, 0.4878, 0.8487], ["O", 0.9217, 0.2309, 0.8382], ["O", 0.3061, 0.0045, 0.7162], ["O", 0.6714, 0.3485, 0.6592], ["Zr", 0.2139, 0.0974, 0.6935], ["O", 0.4853, 0.4909, 0.9639], ["O", 0.1304, 0.7323, 0.7292], ["O", 0.0186, 0.9596, 0.7202], ["O", 0.8373, 0.675, 0.8358], ["O", 0.7748, 0.3843, 0.8262], ["O", 0.3389, 0.6639, 0.6603], ["O", 0.3123, 0.1897, 0.9065], ["O", 0.2181, 0.3361, 0.793], ["Sr", 0.7886, 0.4824, 0.8783], ["O", 0.501, 0.0954, 0.832], ["O", 0.4897, 0.5861, 0.7287], ["Sr", 0.4539, 0.2889, 0.7987], ["O", 0.8627, 0.7211, 0.8979], ["O", 0.8232, 0.6819, 0.9613], ["O", 0.8308, 0.6678, 0.6584], ["O", 0.1423, 0.7416, 0.7918], ["O", 0.6251, 0.1888, 0.776], ["Zr", 0.3013, 0.3632, 0.8714], ["Zr", 0.0564, 0.1825, 0.8121], ["Zr", 0.1845, 0.6015, 0.8743], ["O", 0.1754, 0.8339, 0.66], ["O", 0.8961, 0.7003, 0.7732], ["O", 0.5656, 0.702, 0.8475], ["O", 0.8911, 0.4256, 0.7115], ["O", 0.5938, 0.2717, 0.9052], ["O", 0.1852, 0.4061, 0.9067], ["O", 0.9397, 0.218, 0.7261], ["O", 0.8306, 0.1848, 0.9614], ["O", 0.8504, 0.146, 0.7823], ["Zr", 0.4633, 0.0138, 0.748], ["O", 0.3703, 0.6856, 0.902], ["O", 0.4409, 0.8703, 0.7792], ["Zr", 0.668, 0.6167, 0.7521], ["O", 0.7281, 0.828, 0.7725], ["O", 0.1975, 0.528, 0.7084], ["Zr", 0.4863, 0.3316, 0.9343], ["O", 0.1971, 0.9126, 0.8958], ["Zr", 0.1681, 0.0076, 0.9327], ["Zr", 0.8522, 0.8456, 0.6858], ["O", 0.0344, 0.0243, 0.7791], ["Zr", 0.324, 0.8974, 0.8139], ["Zr", 0.2539, 0.7593, 0.6934], ["Zr", 0.0118, 0.8433, 0.8659], ["Zr", 0.097, 0.8615, 0.7573], ["O", 0.3031, 0.0203, 0.7752], ["O", 0.4513, 0.861, 0.7133], ["Zr", 0.013, 0.3538, 0.6887], ["O", 0.2741, 0.2894, 0.7098], ["O", 0.6863, 0.8497, 0.6586], ["Zr", 0.6394, 0.9981, 0.6882], ["O", 0.9576, 0.4515, 0.7766], ["O", 0.6694, 0.8291, 0.9614], ["O", 0.1722, 0.3608, 0.962], ["O", 0.7543, 0.9237, 0.713], ["O", 0.2171, 0.9788, 0.8404], ["O", 0.6073, 0.5547, 0.7943], ["O", 0.8042, 0.6825, 0.7136], ["Zr", 0.815, 0.295, 0.75], ["O", 0.6893, 0.0015, 0.8464], ["Zr", 0.8861, 0.0787, 0.8734], ["Zr", 0.9335, 0.5865, 0.8078], ["O", 0.5115, 0.011, 0.9622], ["Zr", 0.5346, 0.8391, 0.8744], ["Zr", 0.7183, 0.7548, 0.8186], ["O", 0.6455, 0.3147, 0.9613], ["Zr", 0.3859, 0.0932, 0.8724], ["O", 0.9043, 0.9376, 0.8411], ["O", 0.3301, 0.1709, 0.9629], ["O", 0.6485, 0.1349, 0.7198], ["O", 0.9994, 0.4985, 0.6588], ["O", 0.1636, 0.3432, 0.6591], ["O", 0.8342, 0.1701, 0.6611], ["Zr", 0.6444, 0.1329, 0.9296], ["O", 0.5006, 0.5044, 0.6596], ["O", 0.3357, 0.6724, 0.9646], ["O", 0.7183, 0.9023, 0.9005], ["O", 0.4677, 0.4757, 0.9065], ["Zr", 0.0004, 0.36, 0.9326], ["O", 0.0497, 0.6592, 0.8499], ["O", 0.3331, 0.1644, 0.6569], ["Zr", 0.3532, 0.5439, 0.9356], ["O", 0.3468, 0.7935, 0.8497], ["O", 0.4997, 0.9901, 0.6574], ["O", 0.9959, 0.4942, 0.9629]]}, "structure_after_r2scan": {"lattice_angstrom": [[9.228, 5.328, 0.0], [-9.228, 5.328, 0.0], [0.0, 0.0, 44.08]], "sites_fractional": [["Si", 0.9994, 0.5011, 0.6217], ["Si", 0.1681, 0.8347, 0.6222], ["Si", 0.0064, 0.0035, 0.6214], ["Si", 0.1676, 0.3356, 0.6216], ["Si", 0.3352, 0.6668, 0.6226], ["Si", 0.3367, 0.1688, 0.6203], ["Si", 0.501, 0.5005, 0.6222], ["Si", 0.6702, 0.8345, 0.6211], ["Si", 0.4979, 0.9971, 0.6213], ["Si", 0.666, 0.3341, 0.6219], ["Si", 0.8334, 0.6655, 0.6206], ["Si", 0.8336, 0.1675, 0.6226], ["C", 0.1683, 0.6677, 0.6082], ["C", 0.3337, 0.9998, 0.6072], ["C", 0.1689, 0.1696, 0.6073], ["C", 0.3345, 0.5008, 0.6079], ["C", 0.5018, 0.8324, 0.6076], ["C", 0.502, 0.3357, 0.6071], ["C", 0.6673, 0.667, 0.6075], ["C", 0.8374, 0.0027, 0.6081], ["C", 0.6663, 0.166, 0.6084], ["C", 0.8336, 0.5, 0.6071], ["C", 0.0014, 0.8341, 0.6078], ["C", 0.9995, 0.3335, 0.6079], ["Si", 0.167, 0.6669, 0.565], ["Si", 0.3333, 0.9996, 0.5645], ["Si", 0.1667, 0.1673, 0.5645], ["Si", 0.3335, 0.5002, 0.5648], ["Si", 0.5001, 0.8327, 0.5647], ["Si", 0.5005, 0.334, 0.5645], ["Si", 0.6663, 0.6664, 0.5646], ["Si", 0.8343, 0.0008, 0.5648], ["Si", 0.6666, 0.1665, 0.565], ["Si", 0.8333, 0.4999, 0.5645], ["Si", 0.0004, 0.8334, 0.5647], ["Si", 0.9996, 0.333, 0.5648], ["C", 0.1667, 0.5, 0.5504], ["C", 0.3333, 0.8333, 0.5504], ["C", 0.1667, 1.0, 0.5504], ["C", 0.3333, 0.3333, 0.5504], ["C", 0.5, 0.6667, 0.5504], ["C", 0.5, 0.1667, 0.5504], ["C", 0.6667, 0.5, 0.5504], ["C", 0.8333, 0.8333, 0.5504], ["C", 0.6667, 1.0, 0.5504], ["C", 0.8333, 0.3333, 0.5504], ["C", 0.0, 0.6667, 0.5504], ["C", 0.0, 0.1667, 0.5504], ["Si", 0.1667, 0.5, 0.5075], ["Si", 0.3333, 0.8333, 0.5075], ["Si", 0.1667, 1.0, 0.5075], ["Si", 0.3333, 0.3333, 0.5075], ["Si", 0.5, 0.6667, 0.5075], ["Si", 0.5, 0.1667, 0.5075], ["Si", 0.6667, 0.5, 0.5075], ["Si", 0.8333, 0.8333, 0.5075], ["Si", 0.6667, 1.0, 0.5075], ["Si", 0.8333, 0.3333, 0.5075], ["Si", 0.0, 0.6667, 0.5075], ["Si", 0.0, 0.1667, 0.5075], ["C", 0.1667, 0.6667, 0.4931], ["C", 0.3333, 0.0, 0.4931], ["C", 0.1667, 0.1667, 0.4931], ["C", 0.3333, 0.5, 0.4931], ["C", 0.5, 0.8333, 0.4931], ["C", 0.5, 0.3333, 0.4931], ["C", 0.6667, 0.6667, 0.4931], ["C", 0.8333, 0.0, 0.4931], ["C", 0.6667, 0.1667, 0.4931], ["C", 0.8333, 0.5, 0.4931], ["C", 0.0, 0.8333, 0.4931], ["C", 0.0, 0.3333, 0.4931], ["Si", 0.1667, 0.6667, 0.4503], ["Si", 0.3333, 0.0, 0.4503], ["Si", 0.1667, 0.1667, 0.4503], ["Si", 0.3333, 0.5, 0.4503], ["Si", 0.5, 0.8333, 0.4503], ["Si", 0.5, 0.3333, 0.4503], ["Si", 0.6667, 0.6667, 0.4503], ["Si", 0.8333, 0.0, 0.4503], ["Si", 0.6667, 0.1667, 0.4503], ["Si", 0.8333, 0.5, 0.4503], ["Si", 0.0, 0.8333, 0.4503], ["Si", 0.0, 0.3333, 0.4503], ["C", 1.0, 0.5, 0.4362], ["C", 0.1667, 0.8333, 0.4362], ["C", 0.0, 0.0, 0.4362], ["C", 0.1667, 0.3333, 0.4362], ["C", 0.3333, 0.6667, 0.4362], ["C", 0.3333, 0.1667, 0.4362], ["C", 0.5, 0.5, 0.4362], ["C", 0.6667, 0.8333, 0.4362], ["C", 0.5, 1.0, 0.4362], ["C", 0.6667, 0.3333, 0.4362], ["C", 0.8333, 0.6667, 0.4362], ["C", 0.8333, 0.1667, 0.4362], ["Si", 1.0, 0.5, 0.3932], ["Si", 0.1667, 0.8333, 0.3932], ["Si", 0.0, 0.0, 0.3932], ["Si", 0.1667, 0.3333, 0.3932], ["Si", 0.3333, 0.6667, 0.3932], ["Si", 0.3333, 0.1667, 0.3932], ["Si", 0.5, 0.5, 0.3932], ["Si", 0.6667, 0.8333, 0.3932], ["Si", 0.5, 1.0, 0.3932], ["Si", 0.6667, 0.3333, 0.3932], ["Si", 0.8333, 0.6667, 0.3932], ["Si", 0.8333, 0.1667, 0.3932], ["C", 0.1667, 0.6667, 0.3789], ["C", 0.3333, 0.0, 0.3789], ["C", 0.1667, 0.1667, 0.3789], ["C", 0.3333, 0.5, 0.3789], ["C", 0.5, 0.8333, 0.3789], ["C", 0.5, 0.3333, 0.3789], ["C", 0.6667, 0.6667, 0.3789], ["C", 0.8333, 0.0, 0.3789], ["C", 0.6667, 0.1667, 0.3789], ["C", 0.8333, 0.5, 0.3789], ["C", 0.0, 0.8333, 0.3789], ["C", 0.0, 0.3333, 0.3789], ["H", 0.1667, 0.6667, 0.3546], ["H", 0.3333, 0.0, 0.3546], ["H", 0.1667, 0.1667, 0.3546], ["H", 0.3333, 0.5, 0.3546], ["H", 0.5, 0.8333, 0.3546], ["H", 0.5, 0.3333, 0.3546], ["H", 0.6667, 0.6667, 0.3546], ["H", 0.8333, 0.0, 0.3546], ["H", 0.6667, 0.1667, 0.3546], ["H", 0.8333, 0.5, 0.3546], ["H", 0.0, 0.8333, 0.3546], ["H", 0.0, 0.3333, 0.3546], ["Si", 0.9982, 0.4988, 0.9997], ["Si", 0.1653, 0.8337, 0.9995], ["Si", 0.9964, 0.9953, 0.9996], ["Si", 0.1662, 0.3363, 0.9998], ["Si", 0.3328, 0.6676, 0.0009], ["Si", 0.3308, 0.1642, 0.0016], ["Si", 0.4977, 0.4978, 0.0017], ["Si", 0.6646, 0.8304, 0.9989], ["Si", 0.4999, 0.9988, 0.0002], ["Si", 0.6638, 0.3292, 0.9997], ["Si", 0.8301, 0.6649, 0.9993], ["Si", 0.8322, 0.1679, 0.9997], ["C", 0.1648, 0.6668, 0.0137], ["C", 0.333, 0.9988, 0.0143], ["C", 0.1633, 0.1657, 0.0133], ["C", 0.3322, 0.4995, 0.015], ["C", 0.5004, 0.8333, 0.0141], ["C", 0.4984, 0.3312, 0.0146], ["C", 0.6644, 0.6649, 0.0143], ["C", 0.8317, 0.9994, 0.013], ["C", 0.666, 0.1656, 0.0145], ["C", 0.8306, 0.4981, 0.0132], ["C", 0.9978, 0.8311, 0.0142], ["C", 0.9991, 0.3326, 0.0143], ["Si", 0.166, 0.6668, 0.0567], ["Si", 0.3333, 0.9995, 0.0571], ["Si", 0.1655, 0.1664, 0.0568], ["Si", 0.3329, 0.4998, 0.0574], ["Si", 0.5005, 0.8334, 0.0569], ["Si", 0.5, 0.3329, 0.0573], ["Si", 0.6663, 0.6666, 0.057], ["Si", 0.8329, 0.9998, 0.0565], ["Si", 0.6667, 0.1666, 0.0571], ["Si", 0.8327, 0.4996, 0.0566], ["Si", 0.9995, 0.8326, 0.0568], ["Si", 0.9998, 0.333, 0.057], ["C", 0.1667, 0.5, 0.0713], ["C", 0.3333, 0.8333, 0.0713], ["C", 0.1667, 1.0, 0.0713], ["C", 0.3333, 0.3333, 0.0713], ["C", 0.5, 0.6667, 0.0713], ["C", 0.5, 0.1667, 0.0713], ["C", 0.6667, 0.5, 0.0713], ["C", 0.8333, 0.8333, 0.0713], ["C", 0.6667, 1.0, 0.0713], ["C", 0.8333, 0.3333, 0.0713], ["C", 0.0, 0.6667, 0.0713], ["C", 0.0, 0.1667, 0.0713], ["Si", 0.1667, 0.5, 0.1142], ["Si", 0.3333, 0.8333, 0.1142], ["Si", 0.1667, 1.0, 0.1142], ["Si", 0.3333, 0.3333, 0.1142], ["Si", 0.5, 0.6667, 0.1142], ["Si", 0.5, 0.1667, 0.1142], ["Si", 0.6667, 0.5, 0.1142], ["Si", 0.8333, 0.8333, 0.1142], ["Si", 0.6667, 1.0, 0.1142], ["Si", 0.8333, 0.3333, 0.1142], ["Si", 0.0, 0.6667, 0.1142], ["Si", 0.0, 0.1667, 0.1142], ["C", 0.1667, 0.6667, 0.1285], ["C", 0.3333, 0.0, 0.1285], ["C", 0.1667, 0.1667, 0.1285], ["C", 0.3333, 0.5, 0.1285], ["C", 0.5, 0.8333, 0.1285], ["C", 0.5, 0.3333, 0.1285], ["C", 0.6667, 0.6667, 0.1285], ["C", 0.8333, 0.0, 0.1285], ["C", 0.6667, 0.1667, 0.1285], ["C", 0.8333, 0.5, 0.1285], ["C", 0.0, 0.8333, 0.1285], ["C", 0.0, 0.3333, 0.1285], ["Si", 0.1667, 0.6667, 0.1714], ["Si", 0.3333, 0.0, 0.1714], ["Si", 0.1667, 0.1667, 0.1714], ["Si", 0.3333, 0.5, 0.1714], ["Si", 0.5, 0.8333, 0.1714], ["Si", 0.5, 0.3333, 0.1714], ["Si", 0.6667, 0.6667, 0.1714], ["Si", 0.8333, 0.0, 0.1714], ["Si", 0.6667, 0.1667, 0.1714], ["Si", 0.8333, 0.5, 0.1714], ["Si", 0.0, 0.8333, 0.1714], ["Si", 0.0, 0.3333, 0.1714], ["C", 1.0, 0.5, 0.1855], ["C", 0.1667, 0.8333, 0.1855], ["C", 0.0, 0.0, 0.1855], ["C", 0.1667, 0.3333, 0.1855], ["C", 0.3333, 0.6667, 0.1855], ["C", 0.3333, 0.1667, 0.1855], ["C", 0.5, 0.5, 0.1855], ["C", 0.6667, 0.8333, 0.1855], ["C", 0.5, 1.0, 0.1855], ["C", 0.6667, 0.3333, 0.1855], ["C", 0.8333, 0.6667, 0.1855], ["C", 0.8333, 0.1667, 0.1855], ["Si", 1.0, 0.5, 0.2285], ["Si", 0.1667, 0.8333, 0.2285], ["Si", 0.0, 0.0, 0.2285], ["Si", 0.1667, 0.3333, 0.2285], ["Si", 0.3333, 0.6667, 0.2285], ["Si", 0.3333, 0.1667, 0.2285], ["Si", 0.5, 0.5, 0.2285], ["Si", 0.6667, 0.8333, 0.2285], ["Si", 0.5, 1.0, 0.2285], ["Si", 0.6667, 0.3333, 0.2285], ["Si", 0.8333, 0.6667, 0.2285], ["Si", 0.8333, 0.1667, 0.2285], ["C", 0.1667, 0.6667, 0.2428], ["C", 0.3333, 0.0, 0.2428], ["C", 0.1667, 0.1667, 0.2428], ["C", 0.3333, 0.5, 0.2428], ["C", 0.5, 0.8333, 0.2428], ["C", 0.5, 0.3333, 0.2428], ["C", 0.6667, 0.6667, 0.2428], ["C", 0.8333, 0.0, 0.2428], ["C", 0.6667, 0.1667, 0.2428], ["C", 0.8333, 0.5, 0.2428], ["C", 0.0, 0.8333, 0.2428], ["C", 0.0, 0.3333, 0.2428], ["H", 0.1667, 0.6667, 0.2671], ["H", 0.3333, 0.0, 0.2671], ["H", 0.1667, 0.1667, 0.2671], ["H", 0.3333, 0.5, 0.2671], ["H", 0.5, 0.8333, 0.2671], ["H", 0.5, 0.3333, 0.2671], ["H", 0.6667, 0.6667, 0.2671], ["H", 0.8333, 0.0, 0.2671], ["H", 0.6667, 0.1667, 0.2671], ["H", 0.8333, 0.5, 0.2671], ["H", 0.0, 0.8333, 0.2671], ["H", 0.0, 0.3333, 0.2671], ["O", 0.1169, 0.1704, 0.8681], ["Zr", 0.8869, 0.0114, 0.7514], ["Zr", 0.8173, 0.8131, 0.9329], ["O", 0.5142, 0.9931, 0.8962], ["Zr", 0.357, 0.4807, 0.6924], ["Sr", 0.2468, 0.6011, 0.7615], ["O", 0.9938, 0.9819, 0.9616], ["Zr", 0.7384, 0.1559, 0.8178], ["O", 0.1696, 0.8527, 0.9626], ["O", 0.8476, 0.1868, 0.9044], ["O", 0.6346, 0.4206, 0.7288], ["Zr", 0.7592, 0.4833, 0.6921], ["O", 0.9996, 0.4886, 0.9009], ["O", 0.9922, 0.9623, 0.905], ["O", 0.4541, 0.2846, 0.8581], ["O", 0.0202, 0.0033, 0.6595], ["O", 0.2439, 0.4908, 0.8489], ["O", 0.9377, 0.1686, 0.8309], ["O", 0.3238, 0.0044, 0.7121], ["O", 0.6673, 0.3421, 0.6587], ["Zr", 0.2173, 0.0919, 0.6928], ["O", 0.4862, 0.4826, 0.964], ["O", 0.1505, 0.7376, 0.7292], ["O", 0.0255, 0.9509, 0.7198], ["O", 0.8214, 0.6322, 0.836], ["O", 0.797, 0.3594, 0.8278], ["O", 0.3359, 0.6655, 0.6601], ["O", 0.318, 0.1667, 0.9082], ["O", 0.2702, 0.2889, 0.8184], ["Sr", 0.7706, 0.4517, 0.8776], ["O", 0.5072, 0.0837, 0.8318], ["O", 0.4731, 0.5829, 0.7293], ["Sr", 0.4869, 0.2856, 0.8038], ["O", 0.8498, 0.6902, 0.8989], ["O", 0.8233, 0.6718, 0.9625], ["O", 0.8295, 0.6656, 0.6582], ["O", 0.1463, 0.7326, 0.7924], ["O", 0.6248, 0.1893, 0.775], ["Zr", 0.3048, 0.3537, 0.8673], ["Zr", 0.0947, 0.1068, 0.8217], ["Zr", 0.1885, 0.5951, 0.8762], ["O", 0.1717, 0.8384, 0.6597], ["O", 0.8981, 0.6869, 0.7762], ["O", 0.575, 0.7046, 0.8429], ["O", 0.8857, 0.42, 0.712], ["O", 0.5929, 0.2493, 0.907], ["O", 0.1898, 0.4112, 0.906], ["O", 0.9465, 0.214, 0.7251], ["O", 0.8315, 0.1807, 0.962], ["O", 0.8177, 0.1186, 0.7769], ["Zr", 0.4674, 0.0141, 0.7475], ["O", 0.3804, 0.6825, 0.9022], ["O", 0.4416, 0.8681, 0.7793], ["Zr", 0.6527, 0.6057, 0.7488], ["O", 0.7384, 0.8175, 0.771], ["O", 0.1942, 0.5196, 0.7075], ["Zr", 0.4851, 0.3184, 0.935], ["O", 0.1971, 0.8941, 0.8953], ["Zr", 0.1679, 0.9929, 0.9333], ["Zr", 0.8562, 0.8416, 0.6857], ["O", 0.0373, 0.0065, 0.779], ["Zr", 0.3278, 0.8976, 0.814], ["Zr", 0.2722, 0.7801, 0.6913], ["Zr", 0.0045, 0.8086, 0.8696], ["Zr", 0.0902, 0.8448, 0.7584], ["O", 0.3001, 0.01, 0.7739], ["O", 0.4614, 0.8573, 0.7144], ["Zr", 0.01, 0.3537, 0.6882], ["O", 0.2742, 0.282, 0.7099], ["O", 0.688, 0.847, 0.6587], ["Zr", 0.6448, 0.9956, 0.6879], ["O", 0.963, 0.4422, 0.7757], ["O", 0.672, 0.8263, 0.9618], ["O", 0.1721, 0.355, 0.962], ["O", 0.7598, 0.921, 0.713], ["O", 0.2105, 0.9864, 0.8379], ["O", 0.6028, 0.542, 0.7913], ["O", 0.8102, 0.6807, 0.7145], ["Zr", 0.8164, 0.2831, 0.7495], ["O", 0.6957, 0.0054, 0.8504], ["Zr", 0.8875, 0.0598, 0.8751], ["Zr", 0.9428, 0.5704, 0.8086], ["O", 0.5101, 0.0055, 0.963], ["Zr", 0.5369, 0.8261, 0.8731], ["Zr", 0.7277, 0.7314, 0.8158], ["O", 0.6453, 0.3108, 0.9623], ["Zr", 0.3991, 0.0826, 0.8746], ["O", 0.9107, 0.9068, 0.8435], ["O", 0.3262, 0.1633, 0.9638], ["O", 0.6513, 0.1333, 0.7187], ["O", 0.9905, 0.4956, 0.6588], ["O", 0.1635, 0.3424, 0.6592], ["O", 0.8315, 0.1665, 0.6609], ["Zr", 0.6473, 0.1163, 0.9307], ["O", 0.4994, 0.5036, 0.6595], ["O", 0.338, 0.6644, 0.9643], ["O", 0.716, 0.8793, 0.9], ["O", 0.463, 0.4581, 0.9061], ["Zr", 0.0036, 0.3556, 0.9326], ["O", 0.0533, 0.6505, 0.8506], ["O", 0.336, 0.1691, 0.6567], ["Zr", 0.3569, 0.5364, 0.9351], ["O", 0.3472, 0.796, 0.8508], ["O", 0.4915, 0.9786, 0.6585], ["O", 0.9963, 0.4881, 0.963]]}, "definitions": "The barrier for holes is the channel's valence edge less the insulator's, and that for electrons is the insulator's conduction edge less the channel's. By our own rule, the glass's valence edge passes over one filled level for every 20 anions, which in oxides usually puts it 0.2 to 0.7 eV under the highest, and with nitrogen can put it further. Its conduction edge passes over up to as many empty levels that are spread over fewer than ten atoms.", "run_times": ["r²SCAN and HSE06 on the channel's crystal (8 atoms): 8 s on 16 vCPUs (Intel Xeon).", "melt, quench and vibrations of the glass with PET-MAD, 6 runs (99 atoms): 1,407 to 3,397 s each on 4 vCPUs (AMD EPYC).", "r²SCAN relaxation of the glass in the DFT code, 6 runs (99 atoms): 95 to 653 s each on 16 vCPUs (AMD EPYC, Intel Xeon).", "levels of the glass in the DFT code, once with HSE06 and twice with dielectric-dependent PBE0, 6 runs (99 atoms): 239 to 383 s each on 16 vCPUs (AMD EPYC, Intel Xeon).", "melt and quench of the insulator on the channel with PET-MAD, 10 runs (273 atoms): 1,132 to 1,866 s each on 16 vCPUs (AMD EPYC).", "r²SCAN relaxation of the stack in the DFT code, 10 runs (369 atoms): 222 to 398 s each on 16 vCPUs (AMD EPYC, Intel Xeon)."]}